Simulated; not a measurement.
{"formula": "Sr2Ca2Ga3", "space_group": "C2/m", "property": "Bader charges", "method": {"name": "r²SCAN, with Bader's analysis of the density", "program": "our DFT code", "known_error": "In our tests on over 100 crystals, our DFT code's and VASP's mean charges of an element differed by 0.01 e in the median, and by about 0.3 e at most, in perchlorates, where our DFT code's match a calculation with all the electrons."}, "notes": ["Sites are numbered by element in the order of the structure's list, and are given only where an element's atoms differ by 0.05 e or more.", "A Bader charge is not an oxidation state: in a salt it's usually smaller, and in an alloy it also counts how the atoms share the space.", "Our own script averages the atoms' charges, and gives any maximum of the density on a bond between two like atoms of a non-metal or metalloid to those atoms.", "Electrons between the atoms, as in an electride, count as an atom's unless the density has a maximum there."], "caution": "The crystal's structure or ground state is in some doubt; see the notes after the results.", "values": {"mean_charges_e": {"Sr": 1.19, "Ca": 1.27, "Ga": -1.64}, "charges_of_unlike_sites_e": {"Ga1": -1.89, "Ga2": -1.52}, "mean_basin_volumes_Å3": {"Sr": 24.5, "Ca": 17.9, "Ga": 43.3}}, "structure": {"cell": {"a": 14.454, "b": 3.933, "c": 8.525, "beta": 117.65}, "sites": [["Sr", "4i", 0.3927, 0, 0.2015], ["Ca", "4i", 0.3324, 0, 0.7113], ["Ga", "2a", 0, 0, 0], ["Ga", "4i", 0.0838, 0, 0.4779]], "relaxed_in": "r²SCAN", "starting_structure": "a calculated one from the Alexandria database"}, "ground_state": {"method": "r²SCAN", "program": "our DFT code", "energy_above_hull_meV_per_atom": 82, "magnetic_order": "none"}, "notes_on_the_results": {"notes": ["The remaining notes are on the crystal's structure and ground state.", "The crystal's relaxation moved far from the starting structure."]}, "run_times": {"this_property": ["Our DFT code, r²SCAN single point with Bader charges (7 atoms, 432 k-points): 10 s on 16 vCPUs (AMD EPYC)."]}}